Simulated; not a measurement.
{"formula": "CuSeO3", "space_group": "P-1", "property": "refractive index and optical absorption", "method": {"name": "r²SCAN by independent particles, moved to HSE06's gap, without excitons, local fields, phonons or spin–orbit coupling", "program": "dft", "known_error": "We have no test on magnets, and in our tests on 54 other crystals with direct gaps over 1.2 eV, it missed the refractive index measured below the gap by 3% on average."}, "notes": ["The onsets share the error of HSE06's gap. In our tests on nine magnetic oxides of copper, HSE06's gap was always wider than the measured one, by 1.4 eV on average.", "The remaining notes are on the crystal's structure and ground state.", "r²SCAN can choose the wrong magnetic order, or give one to a crystal that really has none."], "caution": "Some of these results are doubtful; see the notes after them.", "structure": {"cell": {"a": 4.719, "b": 8.833, "c": 10.644, "alpha": 66.4, "beta": 88.34, "gamma": 89.11}, "sites": [["Cu", "1a", 0, 0, 0], ["Cu", "1b", 0, 0, 0.5], ["Cu", "2i", 0.032, 0.6462, 0.3367], ["Cu", "2i", 0.4718, 0.9863, 0.2575], ["Se", "2i", 0.022, 0.7594, 0.8315], ["Se", "2i", 0.4203, 0.3032, 0.8774], ["Se", "2i", 0.4535, 0.2728, 0.4763], ["O", "2i", 0.0627, 0.1915, 0.3337], ["O", "2i", 0.1243, 0.0681, 0.1471], ["O", "2i", 0.2047, 0.3999, 0.4948], ["O", "2i", 0.2266, 0.7003, 0.1585], ["O", "2i", 0.2836, 0.4385, 0.7282], ["O", "2i", 0.2971, 0.081, 0.5749], ["O", "2i", 0.3142, 0.773, 0.3858], ["O", "2i", 0.311, 0.116, 0.877], ["O", "2i", 0.3708, 0.7973, 0.8312]], "relaxed_in": "r²SCAN", "starting_structure": "a measured one from the Crystallography Open Database"}, "values": {"refractive_index_at_long_wavelengths": 1.97, "electronic_permittivity": 3.87, "refractive_index_at_589_nm": 2.04, "refractive_index_at_589_nm_by_polarisation": {"at 27° from b": 1.93, "at 43° from c": 2.01, "at 27° from a": 2.17}, "birefringence_at_long_wavelengths": 0.197, "birefringence_at_589_nm": 0.242, "abbe_number": 16, "onset_of_direct_absorption_at_1_per_μm_eV": 3.17, "onset_above_band_gap_eV": 0.03, "onset_of_direct_absorption_at_10_per_μm_eV": 3.68, "direct_absorption_at_589_nm_per_μm": 0, "efficiency_of_an_ideal_solar_cell_0.5_μm_thick_by_direct_absorption_percent": 2.9}, "ground_state": {"method": "r²SCAN", "program": "dft", "energy_above_hull_meV_per_atom": 0, "magnetic_order": "antiferromagnetic"}, "notes_on_the_results": {"notes": ["Every transition is moved up by 2.15 eV, which makes the least direct gap 3.17 eV, as in HSE06. The band gap in HSE06 is 3.15 eV, and without phonons nothing is absorbed between the two.", "The transition across r²SCAN's least direct gap is weak: its Kane energy 2|p|²/m is 0.04 eV, as a mean over polarisations. No transition at that point up to 3.0 eV higher has a mean Kane energy of 1 eV.", "Some polarisation reaches 1 per μm at 3.17 eV, and at 3.26 eV all of them do, a spread of 0.09 eV. The first polarisation lies at 7° from c and the last nearly perpendicular to the ac plane, 85° apart.", "Up to 10 eV, the mean ε₂, smoothed, has peaks of 2.1 at 3.8 eV, 1.7 at 5.0 eV and 3.6 at 8.3 eV.", "Sunlight (AM1.5G) offers 1.2 mA/cm² above the band gap of 3.15 eV, of which a film 500 nm thick on a mirror, with no reflection at its front, absorbs 1.1. With only the radiative loss of a perfect absorber with that gap, a film's efficiency would be 2.9%. That is as uncertain as the absorption near the edge.", "The shift exceeds the gap that it corrects, so the strength of the absorption near the edge is uncertain. Where that absorption is strong, the index is uncertain too, even at long wavelengths. In a magnet one shift for all transitions is crude, and those within an ion's own shell, which colour many such crystals, are missing. Local fields, which are strong in a molecule or a molecular ion, would lower the index most along its bonds, and can halve the birefringence.", "The remaining notes are on the crystal's structure and ground state.", "Without a U, the gap in r²SCAN of a compound with moments on an open d shell can be several times too narrow."]}, "run_times": {"this_property": ["HSE06 single point with band energies (60 atoms, 8 k-points, bands at 3 k-points, spin-polarised): 2.4 min on 32 vCPUs (AMD EPYC).", "r²SCAN single point with independent-particle optics, 2 runs (60 atoms, 48 k-points, spin-polarised): 3.0 min (1 k-point for the optics, 76 empty bands) and 2.3 h (175 empty bands) on 16 vCPUs (AMD EPYC).", "Together these used 39 vCPU-hours."]}}